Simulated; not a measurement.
{"formula": "Sr2BN2I", "space_group": "P2_1/m", "property": "infrared spectrum", "method": {"name": "r²SCAN, from the harmonic vibrations at Γ and the Born charges", "program": "dft", "known_error": "In our tests of r²SCAN on 200 measured infrared and Raman lines of 41 crystals, half of the frequencies were within 1.6% and nine in ten within 7%, soft ones worst, but no intensity was compared with a measurement."}, "notes": ["By symmetry, the optical modes are 24Ag + 12Bg, seen in Raman spectra alone; and 11Au + 22Bu, seen in infrared spectra alone.", "Only a few kinds of bond are examined in naming a mode's motion, so it may also stretch others.", "The lines are at their harmonic, transverse frequencies. Stability away from Γ wasn't calculated. Intensities are areas, averaged over directions and for a mole of the formula as it's written. A relative one has the largest as 100, and is null where symmetry forbids the line. Brackets give the direction of the field that is absorbed. Only the main shares of the kinetic energy are given.", "The values leave out spin–orbit coupling.", "The remaining notes are on the crystal's structure and ground state.", "The gap in r²SCAN is typically 20 to 30% too narrow, by our tests."], "values": {"infrared_active_lines": 33, "strongest_line_cm-1": 1722, "its_intensity_km_per_mol": 1176, "total_intensity_km_per_mol": 3556, "highest_polar_longitudinal_frequency_cm-1": 1773, "lines": [{"frequency_cm-1": 35, "symmetry": "Au (∥ b)", "relative_intensity": 0, "raman_active": false, "kinetic_energy": "Sr 47%, I 44%"}, {"frequency_cm-1": 36, "symmetry": "Ag", "relative_intensity": null, "raman_active": true, "kinetic_energy": "Sr 56%, I 35%"}, {"frequency_cm-1": 40, "symmetry": "Bg", "relative_intensity": null, "raman_active": true, "kinetic_energy": "I 61%, Sr 33%"}, {"frequency_cm-1": 42, "symmetry": "Bu (⊥ b)", "relative_intensity": 0, "raman_active": false, "kinetic_energy": "I 57%, Sr 35%"}, {"frequency_cm-1": 49, "symmetry": "Ag", "relative_intensity": null, "raman_active": true, "kinetic_energy": "Sr 54%, I 38%"}, {"frequency_cm-1": 50, "symmetry": "Bg", "relative_intensity": null, "raman_active": true, "kinetic_energy": "I 97%"}, {"frequency_cm-1": 52, "symmetry": "Bu (⊥ b)", "relative_intensity": 0, "raman_active": false, "kinetic_energy": "I 51%, Sr 42%"}, {"frequency_cm-1": 54, "symmetry": "Au (∥ b)", "relative_intensity": 0, "raman_active": false, "kinetic_energy": "I 51%, Sr 42%"}, {"frequency_cm-1": 60, "symmetry": "Au (∥ b)", "relative_intensity": 1, "raman_active": false, "kinetic_energy": "I 62%, Sr 32%"}, {"frequency_cm-1": 60, "symmetry": "Ag", "relative_intensity": null, "raman_active": true, "kinetic_energy": "I 81%, Sr 17%"}, {"frequency_cm-1": 61, "symmetry": "Bg", "relative_intensity": null, "raman_active": true, "kinetic_energy": "Sr 56%, I 33%"}, {"frequency_cm-1": 62, "symmetry": "Bu (⊥ b)", "relative_intensity": 1, "raman_active": false, "kinetic_energy": "I 61%, Sr 33%"}, {"frequency_cm-1": 65, "symmetry": "Ag", "relative_intensity": null, "raman_active": true, "kinetic_energy": "I 51%, Sr 43%"}, {"frequency_cm-1": 67, "symmetry": "Bg", "relative_intensity": null, "raman_active": true, "kinetic_energy": "Sr 83%"}, {"frequency_cm-1": 67, "symmetry": "Ag", "relative_intensity": null, "raman_active": true, "kinetic_energy": "I 90%"}, {"frequency_cm-1": 75, "symmetry": "Bu (⊥ b)", "relative_intensity": 0, "raman_active": false, "kinetic_energy": "Sr 51%, I 43%"}, {"frequency_cm-1": 80, "symmetry": "Ag", "relative_intensity": null, "raman_active": true, "kinetic_energy": "Sr 80%"}, {"frequency_cm-1": 82, "symmetry": "Au (∥ b)", "relative_intensity": 0, "raman_active": false, "kinetic_energy": "Sr 82%"}, {"frequency_cm-1": 86, "symmetry": "Bu (⊥ b)", "relative_intensity": 1, "raman_active": false, "kinetic_energy": "Sr 56%, I 38%"}, {"frequency_cm-1": 89, "symmetry": "Au (∥ b)", "relative_intensity": 0, "raman_active": false, "kinetic_energy": "Sr 89%"}, {"frequency_cm-1": 89, "symmetry": "Ag", "relative_intensity": null, "raman_active": true, "kinetic_energy": "I 52%, Sr 43%"}, {"frequency_cm-1": 89, "symmetry": "Bg", "relative_intensity": null, "raman_active": true, "kinetic_energy": "Sr 83%"}, {"frequency_cm-1": 92, "symmetry": "Bu (⊥ b)", "relative_intensity": 2, "raman_active": false, "kinetic_energy": "Sr 52%, I 43%"}, {"frequency_cm-1": 92, "symmetry": "Ag", "relative_intensity": null, "raman_active": true, "kinetic_energy": "Sr 54%, I 39%"}, {"frequency_cm-1": 96, "symmetry": "Bu (⊥ b)", "relative_intensity": 0, "raman_active": false, "kinetic_energy": "Sr 64%, I 28%"}, {"frequency_cm-1": 109, "symmetry": "Bu (⊥ b)", "relative_intensity": 0, "raman_active": false, "kinetic_energy": "Sr 87%"}, {"frequency_cm-1": 110, "symmetry": "Bg", "relative_intensity": null, "raman_active": true, "kinetic_energy": "Sr 89%"}, {"frequency_cm-1": 124, "symmetry": "Ag", "relative_intensity": null, "raman_active": true, "kinetic_energy": "Sr 88%"}, {"frequency_cm-1": 132, "symmetry": "Ag", "relative_intensity": null, "raman_active": true, "kinetic_energy": "Sr 88%"}, {"frequency_cm-1": 146, "symmetry": "Bu (⊥ b)", "relative_intensity": 0, "raman_active": false, "kinetic_energy": "Sr 98%"}, {"frequency_cm-1": 150, "symmetry": "Ag", "relative_intensity": null, "raman_active": true, "kinetic_energy": "Sr 98%"}, {"frequency_cm-1": 170, "symmetry": "Bu (⊥ b)", "relative_intensity": 0, "raman_active": false, "kinetic_energy": "Sr 99%"}, {"frequency_cm-1": 177, "symmetry": "Ag", "relative_intensity": null, "raman_active": true, "kinetic_energy": "Sr 98%"}, {"frequency_cm-1": 203, "symmetry": "Ag", "relative_intensity": null, "raman_active": true, "kinetic_energy": "N 57%, Sr 22%, B 20%", "motion": "shifts BN₂ groups"}, {"frequency_cm-1": 221, "symmetry": "Bu (⊥ b)", "relative_intensity": 10, "raman_active": false, "kinetic_energy": "N 61%, B 21%, Sr 17%", "motion": "shifts BN₂ groups"}, {"frequency_cm-1": 238, "symmetry": "Bu (⊥ b)", "relative_intensity": 22, "raman_active": false, "kinetic_energy": "N 59%, B 21%, Sr 20%", "motion": "shifts BN₂ groups"}, {"frequency_cm-1": 241, "symmetry": "Ag", "relative_intensity": null, "raman_active": true, "kinetic_energy": "N 63%, B 22%, Sr 15%", "motion": "shifts BN₂ groups"}, {"frequency_cm-1": 277, "symmetry": "Au (∥ b)", "relative_intensity": 18, "raman_active": false, "kinetic_energy": "N 57%, B 27%, Sr 16%", "motion": "shifts BN₂ groups"}, {"frequency_cm-1": 278, "symmetry": "Ag", "relative_intensity": null, "raman_active": true, "kinetic_energy": "N 69%, B 25%", "motion": "shifts BN₂ groups"}, {"frequency_cm-1": 279, "symmetry": "Bg", "relative_intensity": null, "raman_active": true, "kinetic_energy": "N 60%, B 26%", "motion": "shifts BN₂ groups"}, {"frequency_cm-1": 281, "symmetry": "Bg", "relative_intensity": null, "raman_active": true, "kinetic_energy": "N 58%, B 26%, Sr 16%", "motion": "shifts BN₂ groups"}, {"frequency_cm-1": 283, "symmetry": "Au (∥ b)", "relative_intensity": 21, "raman_active": false, "kinetic_energy": "N 58%, B 25%, Sr 17%", "motion": "shifts BN₂ groups"}, {"frequency_cm-1": 294, "symmetry": "Bu (⊥ b)", "relative_intensity": 19, "raman_active": false, "kinetic_energy": "N 58%, B 30%", "motion": "shifts BN₂ groups"}, {"frequency_cm-1": 298, "symmetry": "Ag", "relative_intensity": null, "raman_active": true, "kinetic_energy": "N 87%", "motion": "turns BN₂ groups"}, {"frequency_cm-1": 307, "symmetry": "Au (∥ b)", "relative_intensity": 0, "raman_active": false, "kinetic_energy": "N 85%", "motion": "turns BN₂ groups"}, {"frequency_cm-1": 308, "symmetry": "Au (∥ b)", "relative_intensity": 2, "raman_active": false, "kinetic_energy": "N 87%", "motion": "turns BN₂ groups"}, {"frequency_cm-1": 309, "symmetry": "Bg", "relative_intensity": null, "raman_active": true, "kinetic_energy": "N 85%", "motion": "turns BN₂ groups"}, {"frequency_cm-1": 311, "symmetry": "Bu (⊥ b)", "relative_intensity": 13, "raman_active": false, "kinetic_energy": "N 63%, B 26%", "motion": "shifts BN₂ groups"}, {"frequency_cm-1": 315, "symmetry": "Bg", "relative_intensity": null, "raman_active": true, "kinetic_energy": "N 87%", "motion": "turns BN₂ groups"}, {"frequency_cm-1": 337, "symmetry": "Ag", "relative_intensity": null, "raman_active": true, "kinetic_energy": "N 61%, B 31%", "motion": "shifts BN₂ groups"}, {"frequency_cm-1": 345, "symmetry": "Bu (⊥ b)", "relative_intensity": 0, "raman_active": false, "kinetic_energy": "N 85%", "motion": "turns BN₂ groups"}, {"frequency_cm-1": 357, "symmetry": "Ag", "relative_intensity": null, "raman_active": true, "kinetic_energy": "N 81%", "motion": "turns BN₂ groups"}, {"frequency_cm-1": 374, "symmetry": "Bu (⊥ b)", "relative_intensity": 0, "raman_active": false, "kinetic_energy": "N 90%", "motion": "turns BN₂ groups"}, {"frequency_cm-1": 599, "symmetry": "Ag", "relative_intensity": null, "raman_active": true, "kinetic_energy": "B 64%, N 35%", "motion": "bends BN₂ groups"}, {"frequency_cm-1": 599, "symmetry": "Bg", "relative_intensity": null, "raman_active": true, "kinetic_energy": "B 67%, N 33%", "motion": "bends BN₂ groups"}, {"frequency_cm-1": 600, "symmetry": "Au (∥ b)", "relative_intensity": 4, "raman_active": false, "kinetic_energy": "B 67%, N 33%", "motion": "bends BN₂ groups"}, {"frequency_cm-1": 601, "symmetry": "Bu (⊥ b)", "relative_intensity": 5, "raman_active": false, "kinetic_energy": "B 64%, N 36%", "motion": "bends BN₂ groups"}, {"frequency_cm-1": 608, "symmetry": "Au (∥ b)", "relative_intensity": 5, "raman_active": false, "kinetic_energy": "B 68%, N 32%", "motion": "turns BN₂ groups"}, {"frequency_cm-1": 610, "symmetry": "Bg", "relative_intensity": null, "raman_active": true, "kinetic_energy": "B 68%, N 32%", "motion": "turns BN₂ groups"}, {"frequency_cm-1": 621, "symmetry": "Bu (⊥ b)", "relative_intensity": 5, "raman_active": false, "kinetic_energy": "B 68%, N 32%", "motion": "bends BN₂ groups"}, {"frequency_cm-1": 627, "symmetry": "Ag", "relative_intensity": null, "raman_active": true, "kinetic_energy": "B 65%, N 35%", "motion": "bends BN₂ groups"}, {"frequency_cm-1": 1050, "symmetry": "Bu (⊥ b)", "relative_intensity": 0, "raman_active": false, "kinetic_energy": "N 100%", "motion": "stretches B–N symmetrically"}, {"frequency_cm-1": 1053, "symmetry": "Ag", "relative_intensity": null, "raman_active": true, "kinetic_energy": "N 100%", "motion": "stretches B–N symmetrically"}, {"frequency_cm-1": 1062, "symmetry": "Ag", "relative_intensity": null, "raman_active": true, "kinetic_energy": "N 100%", "motion": "stretches B–N symmetrically"}, {"frequency_cm-1": 1063, "symmetry": "Bu (⊥ b)", "relative_intensity": 0, "raman_active": false, "kinetic_energy": "N 100%", "motion": "stretches B–N symmetrically"}, {"frequency_cm-1": 1711, "symmetry": "Ag", "relative_intensity": null, "raman_active": true, "kinetic_energy": "B 72%, N 28%", "motion": "stretches B–N antisymmetrically"}, {"frequency_cm-1": 1722, "symmetry": "Bu (⊥ b)", "relative_intensity": 100, "raman_active": false, "kinetic_energy": "B 72%, N 28%", "motion": "stretches B–N antisymmetrically"}, {"frequency_cm-1": 1745, "symmetry": "Bu (⊥ b)", "relative_intensity": 70, "raman_active": false, "kinetic_energy": "B 72%, N 28%", "motion": "stretches B–N antisymmetrically"}, {"frequency_cm-1": 1751, "symmetry": "Ag", "relative_intensity": null, "raman_active": true, "kinetic_energy": "B 71%, N 29%", "motion": "stretches B–N antisymmetrically"}]}, "structure": {"cell": {"a": 10.323, "b": 4.225, "c": 13.294, "beta": 91.24}, "sites": [["Sr", "2e", 0.0756, 0.25, 0.4038], ["Sr", "2e", 0.1944, 0.25, 0.8842], ["Sr", "2e", 0.6044, 0.25, 0.3259], ["Sr", "2e", 0.6483, 0.25, 0.8699], ["B", "2e", 0.1613, 0.25, 0.6474], ["B", "2e", 0.5836, 0.25, 0.1043], ["N", "2e", 0.053, 0.25, 0.5904], ["N", "2e", 0.2694, 0.25, 0.7056], ["N", "2e", 0.4776, 0.25, 0.1606], ["N", "2e", 0.6955, 0.25, 0.0549], ["I", "2e", 0.0792, 0.25, 0.1419], ["I", "2e", 0.6529, 0.25, 0.5966]], "relaxed_in": "r²SCAN", "starting_structure": "a measured one from the Crystallography Open Database"}, "ground_state": {"method": "r²SCAN", "program": "dft", "energy_above_hull_meV_per_atom": 0, "magnetic_order": "none"}, "notes_on_the_results": {"notes": ["The Born charges, as means over directions and each element's atoms, are 2.38 for Sr, 0.88 for B, −2.21 for N and −1.22 for I. A line's dipole needn't follow from the mean Born charges, since their principal values run from −0.31 to 3.48 for B and from −3.36 to −1.64 for N."]}, "run_times": {"this_property": ["r²SCAN DFPT Γ-point phonons, permittivity and Born charges with their ground state (24 atoms, 20 k-points, further k-points of its own for the field's response): 1.8 min on 16 vCPUs (AMD EPYC)."]}}